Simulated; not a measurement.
{"formula": "LiCu2F5", "space_group": "Cmcm", "property": "electric field gradients and quadrupole couplings", "method": {"name": "r²SCAN+U (U = 3 eV on Cu)", "program": "dft", "known_error": "In our tests on 74 crystals, none a known magnet or with a U, 83 quadrupole couplings lay typically 10% from the measured ones, but small ones can be far off, and in four salts with nearly degenerate d orbitals Fe's Mössbauer splittings were mostly 1.6 to 3 times too large."}, "notes": ["The gradients are for atoms at rest. Vzz is the tensor's principal value of largest size. A coupling is the size of eQVzz/h, for the isotope's tabulated quadrupole moment Q (Stone, IAEA, INDC(NDS)-0833, 2021). A site's number counts its element's sites in the structure's order.", "The gradients are those of the magnetic state, whose order, uneven filling of the orbitals or slight distortion can give a site a gradient or an asymmetry that the structure's symmetry forbids. Where it makes a site's atoms differ, the largest is given. An NQR line leaves out the hyperfine field of that order, which would split it.", "The remaining notes are on the crystal's structure and ground state.", "In our tests on five chlorides and bromides, the gap in r²SCAN with a U was up to 1.5 eV too narrow. We have tested no fluoride, whose gap may be several eV too narrow.", "r²SCAN+U can choose the wrong magnetic order, or give one to a crystal that really has none."], "caution": "Some of these results are doubtful; see the notes after them.", "structure": {"cell": {"a": 3.827, "b": 10.242, "c": 9.748}, "sites": [["Li", "4c", 0, 0.1968, 0.25], ["Cu", "8f", 0, 0.134, 0.5704], ["F", "4c", 0, 0.7843, 0.25], ["F", "8f", 0, 0.0719, 0.111], ["F", "8f", 0, 0.3329, 0.0729]], "relaxed_in": "r²SCAN+U (U = 3 eV on Cu)", "starting_structure": "a calculated one from the Materials Project"}, "values": {"sites": {"Li": {"Vzz_1e21_V_per_m2": 0.117, "asymmetry": 0.07, "isotope": "7Li", "quadrupole_coupling_size_MHz": 0.113, "highest_NQR_line_MHz": 0.056}, "Cu": {"Vzz_1e21_V_per_m2": -23.6, "asymmetry": 0.58, "Vzz_axis": "at 90° to its shortest bond (to F)", "isotope": "63Cu", "quadrupole_coupling_size_MHz": 125, "highest_NQR_line_MHz": 66.2}, "F1": {"Vzz_1e21_V_per_m2": 9.15, "asymmetry": 0.47}, "F2": {"Vzz_1e21_V_per_m2": 7.75, "asymmetry": 0.9}, "F3": {"Vzz_1e21_V_per_m2": 11.9, "asymmetry": 0.18}}}, "ground_state": {"method": "r²SCAN+U", "program": "dft", "energy_above_hull_meV_per_atom": 46, "magnetic_order": "antiferromagnetic"}, "notes_on_the_results": {"notes": ["By Löwdin's projections, Cu's d orbitals hold 9.15 electrons, and dxy + dx²−y² − (dxz + dyz)/2 − dz² is −0.75, with z along the axis of Vzz. These counts move charge from anions to cations, so they compare only between sites with like neighbours, and to about 0.03 electron. A positive imbalance makes Vzz more positive, but uneven p orbitals, which aren't counted, often outweigh it.", "Where the asymmetry is near 1, Vzz's sign and axis say little.", "The remaining notes are on the crystal's structure and ground state.", "Learned potentials relaxed some other structures of this formula and put them higher, and DFT didn't calculate them, so one may still be lower.", "The electrons with a U may settle in several states, and this is the lowest that a search found in this cell."]}, "run_times": {"this_property": ["r²SCAN+U single point with electric field gradients (32 atoms, 96 k-points, spin-polarised): 44 s on 16 vCPUs (Intel Xeon).", "r²SCAN+U single point (32 atoms, 96 k-points, spin-polarised): 65 s on 16 vCPUs (Intel Xeon).", "Together these used 29 vCPU-minutes."]}}